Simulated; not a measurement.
{"formula": "SrLa2O4", "space_group": "Cmcm", "property": "Bader charges", "method": {"name": "r²SCAN, with Bader's analysis of the density", "program": "our DFT code", "known_error": "In our tests on over 100 crystals, our DFT code's and VASP's mean charges of an element differed by 0.01 e in the median, and by about 0.3 e at most, in perchlorates, where our DFT code's match a calculation with all the electrons."}, "notes": ["A Bader charge is not an oxidation state: in a salt it's usually smaller, and in an alloy it also counts how the atoms share the space.", "Our own script averages the atoms' charges, and gives any maximum of the density on a bond between two like atoms of a non-metal or metalloid to those atoms.", "The remaining notes are on the crystal's structure and ground state.", "The gap in r²SCAN is typically 20 to 30% too narrow, by our tests."], "caution": "The crystal's structure or ground state is in some doubt; see the notes after the results.", "structure": {"cell": {"a": 3.558, "b": 11.897, "c": 11.508}, "sites": [["Sr", "4c", 0, 0.113, 0.25], ["La", "8f", 0, 0.3682, 0.075], ["O", "4a", 0, 0, 0], ["O", "4c", 0, 0.4705, 0.25], ["O", "8f", 0, 0.2667, 0.6112]], "relaxed_in": "r²SCAN", "starting_structure": "a calculated one from the Materials Project"}, "values": {"mean_charges_e": {"Sr": 1.59, "La": 2.06, "O": -1.43}, "mean_basin_volumes_Å3": {"Sr": 17.7, "La": 19.0, "O": 16.5}}, "ground_state": {"method": "r²SCAN", "program": "our DFT code", "energy_above_hull_meV_per_atom": 78, "magnetic_order": "none"}, "notes_on_the_results": {"notes": ["The remaining notes are on the crystal's structure and ground state.", "Another structure of this formula, one from the Materials Project in space group Pnma, lies 35 meV per atom below the crystal."]}, "run_times": {"this_property": ["Our DFT code, r²SCAN single point with Bader charges (14 atoms, 192 k-points): 27 s on 4 vCPUs (AMD EPYC)."]}}